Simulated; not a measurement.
{"formula": "SrY4Mg5", "space_group": "P4/mmm", "property": "orbital make-up of the electronic states", "method": {"name": "r²SCAN, with Löwdin's projections of the states", "program": "our DFT code", "known_error": "In our tests on 61 crystals, our DFT code and VASP agreed within 0.05 eV on a centre and 1 point on a share nine times in ten, but another choice of orbitals often changes a share by 10 to 60% of itself, and typically moves a centre by 0.1 eV, or by 0.3 for an early metal's d and 0.7 for a metal's p."}, "notes": ["Our DFT code projects the states on free atoms' orbitals, made orthogonal by Löwdin's method, and our own script averages over energy, so counts and shares are approximate.", "A shell's centre is the mean energy of the middle 80% of its filled states, over all its element's atoms, and its marks are the means around their 10% and 90% points. Its count includes its share of the bonds, so a formally empty shell has one too.", "Energies are from the Fermi level, and states are counted down to −17 eV. A shell may have gaps between its marks, so its centre is a mean and needn't be a level. Weight in a distant band can pull a mark far out, and the centre too.", "Densities of states are of both spins, and are converged to about 5%, except beside narrow peaks and in dips. Those at the Fermi level are averaged over about 0.1 eV, so beside a steep edge they take in its tail.", "The rest of the states lies in shells that aren't named, such as most elements' outer s, or in no orbital, as between the atoms. Most metals' empty p shells aren't projected on, so their neighbours' counts and shares take in part of that weight.", "The empty d shell of Sr is projected on for the shares, and not for the counts.", "The d shells of Sr and Y are wide enough to take in part of the neighbours' states, so their weight in the filled states and at the Fermi level can be too high."], "caution": "The crystal's structure or ground state is in some doubt; see the notes after the results.", "structure": {"cell": {"a": 3.864, "c": 19.654}, "sites": [["Sr", "1a", 0, 0, 0], ["Y", "2g", 0, 0, 0.2136], ["Y", "2g", 0, 0, 0.4043], ["Mg", "1d", 0.5, 0.5, 0.5], ["Mg", "2h", 0.5, 0.5, 0.1196], ["Mg", "2h", 0.5, 0.5, 0.3085]], "relaxed_in": "r²SCAN", "starting_structure": "a calculated one from the Alexandria database"}, "values": {"filled_shells": {"Y 4d": {"electrons_per_atom": 2.5, "centre_eV": -1.06, "lower_mark_eV": -2.7, "upper_mark_eV": -0.2}}, "states_at_the_fermi_level_per_eV_per_atom": 0.86, "mean_states_per_eV_per_atom_in_ranges_from_the_fermi_level": {"−1.5 to 0 eV": 0.79, "−0.3 to 0 eV": 1.03, "0 to 0.3 eV": 0.86, "0 to 1.5 eV": 0.75}, "shares_at_the_fermi_level_percent": {"Y 4d": 60, "Sr 4d": 11, "the rest": 30}, "states_at_the_fermi_level_per_eV_per_atom_of_its_element": {"Sr 4d": 0.93, "Y 4d": 1.28}}, "ground_state": {"method": "r²SCAN", "program": "our DFT code", "energy_above_hull_meV_per_atom": 14, "magnetic_order": "ferrimagnetic", "kind_of_order_is_decided_in_this_method": false}, "notes_on_the_results": {"notes": ["Within 1.5 eV of the Fermi level the density of states, per eV and atom and averaged over about 0.1 eV, is highest (1.08) at −0.20 eV. It stays above half of that from −1.23 to +0.78 eV. Within 1.5 eV of the Fermi level it is lowest (0.40) at the lower end of that range.", "The remaining notes are on the crystal's structure and ground state.", "The magnetic order is undecided, since a rougher run with opposed spins, which are slight within the atomic spheres, ended near or below parallel spins and wasn't followed up. DFT often gives a metal weak moments that the real one lacks, so this one's may not be real."]}, "run_times": {"this_property": ["Our DFT code, r²SCAN single point with density of states, 2 runs (10 atoms, 243 k-points, 1,156-point k-mesh for the density of states, spin-polarised): 39 to 40 s each on 16 vCPUs (AMD EPYC).", "Of these, the runs added for the analysis of the shells (methods run: r²SCAN) used 10 vCPU-minutes.", "Of these, the runs added for the analysis of the Fermi level (methods run: r²SCAN) used 11 vCPU-minutes.", "A calculation may also rest on runs that weren't added for it."]}}